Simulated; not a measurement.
{"formula": "Ni4Ga3Si", "space_group": "R3", "property": "plasma frequency and Fermi velocity", "method": {"name": "r²SCAN", "program": "The DFT code and BoltzTraP2 26.3.1", "known_error": "In our tests on 28 metals, its plasma frequencies missed the measured ones by 13% in the median and were mostly too high, most of all in the magnets Fe and FeSn, at 1.7 and 2.6 times the measured."}, "notes": ["BoltzTraP2 interpolated the bands from 342 irreducible k-points. The sums over the Fermi surface are at 300 K, without spin–orbit coupling. The plasma frequency is Drude's, unscreened. All electrons are taken to have one mean free path λ, which isn't calculated. Correlations that make electrons heavier are left out."], "values": {"plasma_frequency_eV": 4.2, "rms_fermi_velocity_1e5_m_per_s": 5.81, "resistivity_times_mean_free_path_1e-16_ohm_m2": 16.9, "lowest_plasma_frequency_eV": 4.15, "highest_plasma_frequency_eV": 4.29, "resistivity_times_mean_free_path_along_best_axis_1e-16_ohm_m2": 16.4, "resistivity_times_mean_free_path_along_worst_axis_1e-16_ohm_m2": 17.2}, "structure": {"cell": {"a": 6.511, "c": 7.789}, "sites": [["Ni", "3a", 0, 0, 0], ["Ni", "9b", 0.0302, 0.2625, 0.4924], ["Ga", "9b", 0.1085, 0.709, 0.918], ["Si", "3a", 0, 0, 0.7093]], "relaxed_in": "r²SCAN", "starting_structure": "a calculated one from the Materials Project"}, "ground_state": {"method": "r²SCAN", "program": "dft", "energy_above_hull_meV_per_atom": 36, "magnetic_order": "none"}, "notes_on_the_results": {"notes": ["The plasma frequency is 4.15 eV in the ab plane and 4.29 along c, with a root mean square of 4.20. On their own k-mesh, these sums have 0.24 states per eV and atom at the Fermi level.", "The resistivity times λ is 17.2 × 10⁻¹⁶ Ω m² in the ab plane and 16.4 along c, with a harmonic mean of 16.9."]}, "run_times": {"this_property": ["r²SCAN single point with band energies, 3 runs (8 atoms, 432 k-points): from 15 s (bands at 148 k-points) to 75 s (bands at 342 k-points) on 4 vCPUs, summing to 2.1 min.", "BoltzTraP2, band interpolation and Boltzmann transport, 2 runs (8 atoms, 3 bands): 4 s (148 irreducible k-points) and 5 s (342 irreducible k-points) on 4 vCPUs (AMD EPYC).", "Together these used 9.0 vCPU-minutes."]}}